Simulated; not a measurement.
{"formula": "Sc3Al", "space_group": "P6_3/mmc", "property": "Bader charges", "method": {"name": "r²SCAN, with Bader's analysis of the density", "program": "our DFT code", "known_error": "In our tests on over 100 crystals, our DFT code's and VASP's mean charges of an element differed by 0.01 e in the median, and by about 0.3 e at most, in perchlorates, where our DFT code's match a calculation with all the electrons."}, "notes": ["Sites are numbered by element in the order of the structure's list, and are given only where an element's atoms differ by 0.05 e or more.", "A Bader charge is not an oxidation state: in a salt it's usually smaller, and in an alloy it also counts how the atoms share the space.", "Our own script averages the atoms' charges, and gives any maximum of the density on a bond between two like atoms of a non-metal or metalloid to those atoms.", "Electrons between the atoms, as in an electride, count as an atom's unless the density has a maximum there.", "The remaining notes are on the crystal's structure and ground state.", "r²SCAN can give a metal moments that are too large, or that the real one lacks, and can choose the wrong order."], "caution": "Some of these results are doubtful; see the notes after them.", "values": {"mean_charges_e": {"Sc": null, "Al": -2.43}, "charges_of_unlike_sites_e": {"Al1": -2.35, "Al2": -2.52}, "mean_basin_volumes_Å3": {"Sc": 15.8, "Al": 36.8}, "electrons_outside_the_atoms_per_formula_unit": null}, "structure": {"cell": {"a": 6.29, "c": 10.204}, "sites": [["Sc", "6g", 0.5, 0, 0], ["Sc", "6h", 0.8376, 0.6752, 0.25], ["Al", "2a", 0, 0, 0], ["Al", "2c", "1/3", "2/3", 0.25]], "relaxed_in": "r²SCAN", "starting_structure": "a calculated one from the Alexandria database"}, "ground_state": {"method": "r²SCAN", "program": "our DFT code", "energy_above_hull_meV_per_atom": 18, "magnetic_order": "ferromagnetic"}, "notes_on_the_results": {"notes": ["The density has maxima away from the nuclei, whose 0.43 electrons per formula unit belong to no atom.", "Some are so faint that a small change of the density could remove them. Sc has +0.95 e with them and about +0.81 without, so its charge is not settled.", "The basins leave out 4% of the cell, where the density is under 0.001 electrons per bohr³ or belongs to no atom.", "The remaining notes are on the crystal's structure and ground state.", "The crystal lies 18 meV per atom above another structure of this formula, one from the Materials Project in space group P6_3/mmc too but with its atoms arranged differently."]}, "run_times": {"this_property": ["Our DFT code, r²SCAN single point with Bader charges (16 atoms, 320 k-points, spin-polarised): 25 s on 16 vCPUs (AMD EPYC)."]}}